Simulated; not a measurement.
{"formula": "ScInTe3", "space_group": "Cmc2_1", "property": "orbital make-up of the electronic states", "method": {"name": "r²SCAN+rVV10, with Löwdin's projections of the states", "program": "our DFT code", "known_error": "In our tests on 61 crystals, our DFT code and VASP agreed within 0.05 eV on a centre and 1 point on a share nine times in ten, but another choice of orbitals often changes a share by 10 to 60% of itself, and typically moves a centre by 0.1 eV, or by 0.3 for an early metal's d and 0.7 for a metal's p."}, "notes": ["Our DFT code projects the states on free atoms' orbitals, made orthogonal by Löwdin's method, and our own script averages over energy, so counts and shares are approximate.", "A shell's centre is the mean energy of the middle 80% of its filled states, over all its element's atoms, and its marks are the means around their 10% and 90% points. Its count includes its share of the bonds, so a formally empty shell has one too.", "Energies are from the valence-band top, and states are counted down to −17 eV. A shell may have gaps between its marks, so its centre is a mean and needn't be a level. Weight in a distant band can pull a mark far out, and the centre too.", "The shares of the highest filled and the lowest empty state are means over any states that are degenerate with them. Those within 0.3 eV can differ, since a flatter band nearby can outweigh that state.", "The rest of the states lies in shells that aren't named, such as most elements' outer s, or in no orbital, as between the atoms. Most metals' empty p shells aren't projected on, so their neighbours' counts and shares take in part of that weight.", "The d shell of Sc is wide enough to take in part of the neighbours' states, so its weight in the filled states can be too high.", "These states are calculated without spin–orbit coupling, which would split In 5p and Te 5p.", "The remaining notes are on the crystal's structure and ground state.", "Without spin–orbit coupling, a narrow gap in r²SCAN+rVV10 of a compound of Sb, Te, Hg or Tl can be too wide as well as too narrow.", "With spin–orbit coupling a gap in r²SCAN+rVV10 is usually too narrow, so it needn't be nearer the real one than the gap without."], "structure": {"cell": {"a": 4.281, "b": 21.829, "c": 7.065}, "sites": [["Sc", "4a", 0, 0.1675, 0], ["In", "4a", 0, 0.3808, 0.0805], ["Te", "4a", 0, 0.0582, 0.7543], ["Te", "4a", 0, 0.2683, 0.2817], ["Te", "4a", 0, 0.3965, 0.6951]], "relaxed_in": "r²SCAN+rVV10", "starting_structure": "a calculated one from the Alexandria database"}, "values": {"filled_shells": {"Sc 3d": {"electrons_per_atom": 1.6, "centre_eV": -2.27, "lower_mark_eV": null, "upper_mark_eV": -1.0}, "In 5s": {"electrons_per_atom": 1.1, "centre_eV": -6.21, "lower_mark_eV": -11.4, "upper_mark_eV": -3.8}, "In 5p": {"electrons_per_atom": 1.8, "centre_eV": null, "lower_mark_eV": null, "upper_mark_eV": -1.5}, "Te 5s": {"electrons_per_atom": 1.8, "centre_eV": -10.86, "lower_mark_eV": -11.6, "upper_mark_eV": -8.1}, "Te 5p": {"electrons_per_atom": 4.5, "centre_eV": -2.29, "lower_mark_eV": -4.4, "upper_mark_eV": -0.9}}, "shares_within_0.3_eV_of_the_valence_band_top_percent": {"Te 5p": 92, "Sc 3d": 4, "In 5p": 1, "Te 5s": 1, "the rest": 2}, "shares_within_0.3_eV_of_the_conduction_band_bottom_percent": {"Sc 3d": 54, "In 5s": 20, "Te 5p": 15, "In 5p": 4, "Te 5s": 3, "the rest": 5}, "shares_of_the_highest_filled_state_percent": {"Te 5p": 96, "Sc 3d": 1, "Te 5s": 1, "In 5p": 1, "the rest": 2}, "shares_of_the_lowest_empty_state_percent": {"Sc 3d": 48, "In 5s": 24, "Te 5p": 15, "In 5p": 5, "Te 5s": 4, "the rest": 4}}, "ground_state": {"method": "r²SCAN+rVV10", "program": "our DFT code", "energy_above_hull_meV_per_atom": 14, "magnetic_order": "none"}, "notes_on_the_results": {"notes": ["Part of In 5p lies far down, among the s bands, which pull its lower mark down to −11.0 eV, and can pull its centre too, which comes out at −4.76 eV, so neither is given as a value.", "Part of Sc 3d lies far down, among the s bands, which pull its lower mark down to −6.9 eV, so that isn't given as a value."]}, "run_times": {"this_property": ["Our DFT code, r²SCAN+rVV10 single point with density of states (10 atoms, 196 k-points, 1,352-point k-mesh for the density of states): 47 s on 16 vCPUs (AMD EPYC)."]}}